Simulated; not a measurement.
{"formula": "V4C2AsS", "space_group": "P-6m2", "property": "orbital make-up of the electronic states", "method": {"name": "r²SCAN, with Löwdin's projections of the states", "program": "our DFT code", "known_error": "In our tests on 61 crystals, our DFT code and VASP agreed within 0.05 eV on a centre and 1 point on a share nine times in ten, but another choice of orbitals often changes a share by 10 to 60% of itself, and typically moves a centre by 0.1 eV, or by 0.3 for an early metal's d and 0.7 for a metal's p."}, "notes": ["Our DFT code projects the states on free atoms' orbitals, made orthogonal by Löwdin's method, and our own script averages over energy, so counts and shares are approximate.", "A shell's centre is the mean energy of the middle 80% of its filled states, over all its element's atoms, and its marks are the means around their 10% and 90% points. Its count includes its share of the bonds, so a formally empty shell has one too.", "Energies are from the Fermi level, and states are counted down to −17 eV. A shell may have gaps between its marks, so its centre is a mean and needn't be a level. Weight in a distant band can pull a mark far out, and the centre too.", "Densities of states are of both spins, and are converged to about 5%, except beside narrow peaks and in dips. Those at the Fermi level are averaged over about 0.1 eV, so beside a steep edge they take in its tail.", "The rest of the states lies in shells that aren't named, such as most elements' outer s, or in no orbital, as between the atoms. Most metals' empty p shells aren't projected on, so their neighbours' counts and shares take in part of that weight."], "values": {"filled_shells": {"V 3d": {"electrons_per_atom": 3.9, "centre_eV": -3.13, "lower_mark_eV": -7.5, "upper_mark_eV": -0.5}, "C 2p": {"electrons_per_atom": 3.3, "centre_eV": -4.7, "lower_mark_eV": -6.5, "upper_mark_eV": -3.3}, "As 4s": {"electrons_per_atom": 1.6, "centre_eV": -12.0, "lower_mark_eV": -13.9, "upper_mark_eV": -8.2}, "As 4p": {"electrons_per_atom": 3.6, "centre_eV": -4.26, "lower_mark_eV": -7.3, "upper_mark_eV": -1.4}, "S 3p": {"electrons_per_atom": 4.6, "centre_eV": -5.77, "lower_mark_eV": -7.8, "upper_mark_eV": -3.2}}, "states_at_the_fermi_level_per_eV_per_atom": 0.57, "mean_states_per_eV_per_atom_in_ranges_from_the_fermi_level": {"−1.5 to 0 eV": 0.45, "−0.3 to 0 eV": 0.54, "0 to 0.3 eV": 0.65, "0 to 1.5 eV": 1.11}, "shares_at_the_fermi_level_percent": {"V 3d": 88, "As 4p": 4, "C 2p": 3, "S 3p": 3, "the rest": 3}, "states_at_the_fermi_level_per_eV_per_atom_of_its_element": {"V 3d": 0.99, "C 2p": 0.063, "As 4s": 0.015, "As 4p": 0.18, "S 3p": 0.12}}, "structure": {"cell": {"a": 3.112, "c": 10.948}, "sites": [["V", "2g", 0, 0, 0.3502], ["V", "2h", "1/3", "2/3", 0.1649], ["C", "2i", "2/3", "1/3", 0.2562], ["As", "1a", 0, 0, 0], ["S", "1d", "1/3", "2/3", 0.5]], "relaxed_in": "r²SCAN", "starting_structure": "a calculated one from the Open Quantum Materials Database"}, "ground_state": {"method": "r²SCAN", "program": "our DFT code", "energy_above_hull_meV_per_atom": 64, "magnetic_order": "none"}, "notes_on_the_results": {"notes": ["Within 1.5 eV of the Fermi level the density of states, per eV and atom and averaged over about 0.1 eV, is highest (1.65) at +0.80 eV. Within 1.5 eV of the Fermi level it is lowest (0.27) at −0.70 eV."]}, "run_times": {"this_property": ["Our DFT code, r²SCAN single point with density of states (8 atoms, 676 k-points, 3,456-point k-mesh for the density of states): 54 s on 4 vCPUs (AMD EPYC)."]}}